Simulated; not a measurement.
{"formula": "SrGa4O7", "space_group": "Pmn2_1", "property": "Seebeck coefficient against doping and temperature", "of": {"carriers": "holes"}, "method": {"name": "Boltzmann equation at a constant relaxation time, on HSE06's bands with spin–orbit coupling, as our own script fitted them to its levels and r²SCAN's", "program": "The DFT code and BoltzTraP2 26.3.1", "known_error": "In our only tests with gaps over 1 eV in r²SCAN, on three oxides and TiCoSb, whose gaps reach 2.2 eV, it fell short of all 14 measured coefficients, typically by a third. Our checks add no k-points between the lines that a note describes, so a value can occasionally be off by several times what they show, above all where many bands cross near an edge, as in a supercell."}, "notes": ["Each mass is that of one parabolic band with as many holes and the same conductivity or Seebeck coefficient.", "While one sign of carrier conducts, the coefficient depends on how the relaxation time changes with energy, and not on its length. The second set of values has scattering in proportion to the density of states, which in doped crystals missed measurements by more, nearly always falling short, and sometimes had the wrong sign.", "Doping only moves the Fermi level in the static crystal's bands, which is crude at 10²¹ per cm³. Phonon drag and polarons are left out, and whether the crystal can be so doped or so heated isn't calculated.", "The remaining notes are on the crystal's structure and ground state.", "The gap in r²SCAN is typically 20 to 30% too narrow, by our tests."], "caution": "Some of these results are doubtful; see the notes after them.", "values": {"net_doping_per_cm3": [1e+18, 1e+19, 1e+20, 1e+21], "seebeck_coefficient_microvolt_per_K": {"300 K": [743, 544, 346, 149], "600 K": [787, 588, 390, 189], "900 K": [818, 620, 422, 223]}, "seebeck_coefficient_with_scattering_by_density_of_states_microvolt_per_K": {"300 K": [708, 510, 317, 148], "600 K": [772, 574, 376, 176], "900 K": [798, 600, 401, 200]}, "seebeck_coefficient_by_axis_microvolt_per_K": {"a": {"300 K": [null, null, null, null], "600 K": [null, null, null, null], "900 K": [871, 673, 475, 281]}, "b": {"300 K": [693, 495, 298, 127], "600 K": [892, 694, 498, 321], "900 K": [943, 744, 546, 349]}, "c": {"300 K": [745, 546, 348, 150], "600 K": [779, 581, 382, 178], "900 K": [801, 602, 404, 202]}}, "conductivity_over_relaxation_time_1e18_per_ohm_m_s": {"300 K": [0.0058, 0.058, 0.57, 5.2], "600 K": [0.0044, 0.044, 0.43, 4.0], "900 K": [0.0033, 0.033, 0.33, 3.1]}, "conductivity_over_relaxation_time_by_axis_1e18_per_ohm_m_s": {"a": {"300 K": [null, null, null, null], "600 K": [null, null, null, null], "900 K": [0.00089, 0.0089, 0.089, 0.87]}, "b": {"300 K": [0.00065, 0.0064, 0.061, 0.41], "600 K": [0.00059, 0.0059, 0.059, 0.6], "900 K": [0.00079, 0.0079, 0.08, 0.84]}, "c": {"300 K": [0.015, 0.15, 1.5, 14], "600 K": [0.012, 0.12, 1.1, 11], "900 K": [0.0083, 0.082, 0.82, 7.5]}}, "fermi_level_below_the_valence_band_top_eV": {"300 K": [-0.17, -0.11, -0.05, 0.03], "600 K": [-0.38, -0.26, -0.14, -0.01], "900 K": [-0.61, -0.43, -0.26, -0.07]}, "conductivity_mass_in_electron_masses": {"300 K": [4.9, 4.9, 5.0, 5.4], "600 K": [6.5, 6.5, 6.5, 7.0], "900 K": [8.5, 8.5, 8.6, 9.2]}, "seebeck_mass_in_electron_masses": {"300 K": [6.9, 6.9, 6.8, 6.0], "600 K": [4.9, 4.8, 4.8, 4.4], "900 K": [4.1, 4.1, 4.1, 3.9]}, "highest_power_factor_over_relaxation_time_1e10_W_per_m_K2_s": {"300 K": 12, "600 K": 14, "900 K": 15}, "doping_at_that_power_factor_per_cm3": {"300 K": 7e+20, "600 K": 1e+21, "900 K": 1e+21}, "seebeck_coefficient_at_that_power_factor_microvolt_per_K": {"300 K": 186, "600 K": 192, "900 K": 223}, "gap_of_these_bands_eV": 4.45}, "structure": {"cell": {"a": 13.11, "b": 5.213, "c": 4.961}, "sites": [["Sr", "2a", 0, 0.1319, 0], ["Ga", "4b", 0.1172, 0.6696, 0.4585], ["Ga", "4b", 0.2486, 0.1816, 0.4442], ["O", "2a", 0, 0.8133, 0.3396], ["O", "4b", 0.1253, 0.7394, 0.8201], ["O", "4b", 0.1277, 0.3323, 0.3628], ["O", "4b", 0.2316, 0.8429, 0.317]], "relaxed_in": "r²SCAN", "starting_structure": "a calculated one from the Alexandria database"}, "ground_state": {"method": "r²SCAN", "program": "dft", "energy_above_hull_meV_per_atom": 67, "magnetic_order": "none"}, "notes_on_the_results": {"notes": ["The bands are r²SCAN's, corrected by a fit to HSE06's own levels at 36 k-points. Near the edges the fit misses a point that is left out of it by about 3 meV, on average.", "The bands have a gap of 4.45 eV, against a gap of 3.36 eV in r²SCAN with spin–orbit coupling.", "The sums count the calculated bands' states within 1.2 eV of the band edges, with BoltzTraP2's limit on the Fermi function's argument (fd._FD_XMAX) set to 60. For the second set, our script finds the mean squared velocity at each energy in bins of 0.005 meV, on up to eight randomly shifted k-meshes.", "BoltzTraP2 interpolated the bands from 486 k-points that symmetry leaves distinct, and misses further points near the edges by about 1 meV. The crystal's lattice planes lie up to 13.1 Å apart, so each k-point near a band edge was put on a line of 16 across the zone, at right angles to those planes. As a check, the sums were repeated with lines of half as many, and with a Fourier series that is smoother from one line to the next, each time with other random shifts. That changes the given tables of Seebeck coefficients and conductivities by 5% or less, with a coefficient's size taken as at least 86 μV/K and at most 500. Any that it changes by over 5%, or doesn't give, is null, as is an axis's coefficient wherever its conductivity is. So is any mass or power factor that rests on one, or itself changes by over 10%, or whose best doping isn't settled.", "The values without an axis are for grains of all orientations side by side. It can conduct under 5% as well along b as it does at best, so the coefficient there is of little use.", "The highest power factor is sought among the dopings of 10¹⁷ to 10²¹ per cm³ that give the coefficient the carriers' own sign, and leave the Fermi level within 0.5 eV of the gap. At 900 K it is still rising at one of those limits.", "The remaining notes are on the crystal's structure and ground state.", "Another structure of this formula, a measured one (COD 2002229) in space group C2/c, lies 63 meV per atom below the crystal."]}, "run_times": {"this_property": ["r²SCAN+SOC single point with band energies, 5 runs (24 atoms, 32 k-points): from 25 s (bands at 6 k-points) to 50 s (bands at 32 k-points) on 16 vCPUs (AMD EPYC), summing to 3.4 min.", "Gaussian-process model of a hybrid's correction to the bands, 3 runs: 1 to 2 s each on 4 vCPUs (AMD EPYC), summing to 4 s.", "HSE06+SOC single point with band energies, 4 runs (24 atoms, 12 k-points, light settings): from 83 s (bands at 6 k-points) to 5.8 min (bands at 9 k-points) on 32 vCPUs, summing to 11 min.", "r²SCAN+SOC single point with band energies, 5 runs (24 atoms, 32 k-points): from 93 s (bands at 75 k-points) to 2.9 min (bands at 74 k-points) on 16 vCPUs (Intel Xeon), summing to 10 min.", "BoltzTraP2, band interpolation and Boltzmann transport, 3 runs (24 atoms, 36 bands): from 37 s (264 irreducible k-points) to 56 s (486 irreducible k-points) on 4 vCPUs (AMD EPYC), summing to 2.4 min.", "Together these used 9.8 vCPU-hours."]}}